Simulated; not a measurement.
{"formula": "VMoCr2", "space_group": "P4/mmm", "property": "electric field gradients and quadrupole couplings", "method": {"name": "r²SCAN", "program": "dft", "known_error": "In our tests on 74 crystals, none a known magnet or with a U, 83 quadrupole couplings lay typically 10% from the measured ones, but small ones can be far off, and in four salts with nearly degenerate d orbitals Fe's Mössbauer splittings were mostly 1.6 to 3 times too large."}, "notes": ["The gradients are for atoms at rest. Vzz is the tensor's principal value of largest size. A coupling is the size of eQVzz/h, for the isotope's tabulated quadrupole moment Q (Stone, IAEA, INDC(NDS)-0833, 2021).", "The gradients are those of the magnetic state, whose order, uneven filling of the orbitals or slight distortion can give a site a gradient or an asymmetry that the structure's symmetry forbids. Where it makes a site's atoms differ, the largest is given. An NQR line leaves out the hyperfine field of that order, which would split it.", "The remaining notes are on the crystal's structure and ground state.", "r²SCAN puts the magnetic metals Cr, Fe and Co too low in energy beside many of their compounds, so one that has been made can seem unstable, most of all where that element is among its competing phases.", "r²SCAN can give a metal moments that are too large, or that the real one lacks, and can choose the wrong order."], "caution": "Some of these results are doubtful; see the notes after them.", "structure": {"cell": {"a": 4.212, "c": 2.985}, "sites": [["V", "1a", 0, 0, 0], ["Mo", "1c", 0.5, 0.5, 0], ["Cr", "2e", 0, 0.5, 0.5]], "relaxed_in": "r²SCAN", "starting_structure": "a calculated one from the Alexandria database"}, "values": {"sites": {"V": {"Vzz_1e21_V_per_m2": 0.03}, "Mo": {"Vzz_1e21_V_per_m2": -0.05, "asymmetry": 0.0, "isotope": "95Mo", "quadrupole_coupling_size_MHz": 0.028, "highest_NQR_line_MHz": 0.009}, "Cr": {"Vzz_1e21_V_per_m2": -0.12, "asymmetry": 0.55, "isotope": "53Cr", "quadrupole_coupling_size_MHz": 0.442, "highest_NQR_line_MHz": 0.232}}}, "ground_state": {"method": "r²SCAN", "program": "dft", "energy_above_hull_meV_per_atom": 124, "magnetic_order": "ferrimagnetic"}, "notes_on_the_results": {"notes": ["At V, a coarser mesh of k-points changes the gradient by 80%.", "By Löwdin's projections, V's d orbitals hold 3.87 electrons, and dxy + dx²−y² − (dxz + dyz)/2 − dz² is +0.01, with z along the axis of Vzz. These counts move charge from anions to cations, so they compare only between sites with like neighbours, and to about 0.03 electron. A positive imbalance makes Vzz more positive, but uneven p orbitals, which aren't counted, often outweigh it.", "At Mo and Cr, a coarser mesh of k-points may change the gradient by up to a quarter, or by 0.04 × 10²¹ V/m² where it is small.", "At V the asymmetry comes out as 0.00, with Vzz along c, and 51V's coupling and highest NQR line as 0.032 and 0.007 MHz. Only Vzz is given as a value, and it shows only that the gradient is near zero, since in a metal so small a one may be mostly the k-mesh's noise."]}, "run_times": {"this_property": ["r²SCAN single point with electric field gradients, 2 runs (4 atoms, spin-polarised): 44 s (7,200 k-points) and 2.1 min (18,772 k-points) on 16 vCPUs (Intel Xeon).", "r²SCAN single point (4 atoms, 3,872 k-points, spin-polarised): 3.0 min on 4 vCPUs (Intel Xeon).", "Together these used 58 vCPU-minutes."]}}